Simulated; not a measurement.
{"material": "amorphous Ti₇₉Ta₂₁ oxide", "family": "optical oxide films and glasses", "design": {"base": "Ti", "second": "Ta", "second_percent": 21, "third": null, "third_percent": 0, "fourth": null, "fourth_percent": 0}, "nominal_atomic_percent": {"O": 67.79, "Ta": 6.76, "Ti": 25.44}, "method": "One cell of this glass, which learned potentials quenched from the melt and DFT then relaxed. One cell's values scatter about the glass's. Springs kept the hot anions from pairing. So fast a quench leaves more disorder than a real glass has, and the composition may really crystallise or unmix. VASP then calculated the cells in r²SCAN+rVV10 at one k-point, without spin. A cell counts as relaxed if no force is over 0.15 eV/Å. A learned potential proposes how the ions follow a strain or a field, and directions in which it slides are pinned. That can leave one cell's modulus a fifth too high. The moduli are Voigt's averages, an upper bound. Neighbours are counted within 1.32 times the cation's usual distance to its three nearest anions, and their means are over the cations. The mean bond length averages each kind of bond's median. The formation energy is from the elements' crystals and molecules, whose runs had their own cutoff and k-meshes, with no correction. The electrons' responses are plain r²SCAN's. The spectrum is of independent electrons on a finer mesh, with the empty bands raised by HSE06's shift. Tauc's line is fitted where α is 30,000 to 200,000 per cm, and no gap is given where it ends well below the cells' lowest transitions. The index is at 633 nm, from ε∞ in a finite field, with that spectrum's dispersion.", "check_against_measurements": {"summary": "Against measurements on dense films and bulk glasses of oxides and oxynitrides, this method's mean error, and its root-mean-square error in a change, were: density 1% low and 5% (45 cases); Young's modulus 18% low and 21% (29 cases); index 1% high and 3% (34 cases); dielectric constant κ 3% low and 37% (76 cases); Tauc gap 13% low and 23% (31 cases, and 1 with no value). Over amorphous materials of all sorts, they were 1% high and 2% for 50 bond lengths, and 1% high and 13% for 53 coordination numbers. No formation energy or thermal conductivity was compared.", "properties": {"density": {"bar": "met", "least_change_taken_as_resolved": "12%"}, "Young's modulus": {"bar": "missed, with an error in a change of 21% (23% among films), against a bar of 11% and 64% for predicting no change", "least_change_taken_as_resolved": "26%"}, "refractive index": {"bar": "missed, with an error in a change of 4.1% among films, against a bar of 3.5% and 19% for predicting no change", "least_change_taken_as_resolved": "7%"}, "dielectric constant κ": {"bar": "missed, with an error in a change of 37% (45% among films), against a bar of 15% and 90% for predicting no change", "least_change_taken_as_resolved": "57%"}, "Tauc gap": {"bar": "missed, with an error in a change of 23%, against a bar of 9% and 39% for predicting no change", "least_change_taken_as_resolved": "26%"}, "mean bond length": {"bar": "missed, with an error in a change of 2.7% among films, against a bar of 2% and 22% for predicting no change", "least_change_taken_as_resolved": "4%"}, "mean coordination number": {"bar": "missed, with an error in a change of 13% (15% among films), against a bar of 10% and 69% for predicting no change", "least_change_taken_as_resolved": "17%"}}}, "atoms_in_the_cell": {"O": 70, "Ta": 8, "Ti": 25}, "density_g_per_cm3": 5.074, "youngs_modulus_gpa": 93.531, "mean_coordination": 5.636, "mean_bond_length_angstrom": 1.938, "formation_energy_ev_per_atom": -3.206, "bulk_modulus_gpa": 91.44, "shear_modulus_gpa": 35.175, "failures": [], "structure_from_the_learned_potential": {"cubic_cell_side_angstrom": 10.683, "positions_angstrom": {"O": [[2.947, 9.742, 9.616], [6.623, 2.441, 2.409], [2.932, 8.51, 6.84], [8.815, 3.652, 1.384], [7.682, 2.598, 9.578], [9.156, 0.99, 1.948], [7.562, 6.055, 6.261], [5.07, 7.747, 6.039], [4.466, 4.485, 9.444], [5.081, 4.885, 1.792], [1.843, 3.151, 4.697], [3.595, 6.666, 1.03], [2.384, 2.684, 9.165], [2.856, 7.596, 3.681], [10.309, 6.774, 7.734], [7.144, 4.996, 0.202], [5.335, 0.473, 1.736], [1.876, 4.932, 10.528], [4.484, 10.124, 3.885], [9.168, 3.205, 4.051], [4.961, 1.707, 9.361], [3.216, 3.285, 1.09], [7.099, 9.891, 2.938], [8.119, 2.664, 6.515], [2.914, 1.338, 2.86], [4.251, 10.618, 7.088], [0.093, 2.762, 6.412], [3.294, 3.575, 6.695], [7.917, 0.885, 4.792], [0.899, 4.368, 7.911], [0.669, 8.114, 5.176], [9.893, 1.049, 8.338], [7.355, 5.52, 3.125], [2.316, 10.317, 5.252], [5.723, 2.851, 7.17], [5.19, 5.269, 7.058], [0.092, 6.955, 2.568], [8.572, 8.656, 6.748], [2.374, 6.104, 6.063], [4.526, 7.343, 8.923], [0.298, 5.277, 5.027], [1.139, 9.765, 2.574], [9.906, 5.68, 10.164], [5.974, 8.354, 0.713], [9.026, 9.37, 9.303], [0.811, 3.173, 1.962], [0.622, 8.902, 0.336], [7.415, 7.386, 9.043], [1.521, 1.009, 0.373], [5.447, 7.52, 3.235], [8.598, 8.376, 1.021], [6.32, 9.986, 5.654], [7.411, 0.18, 0.151], [1.751, 0.986, 7.576], [4.258, 3.278, 3.583], [6.571, 4.179, 5.13], [4.686, 5.514, 4.495], [5.842, 9.689, 9.352], [8.271, 4.893, 8.281], [10.561, 3.075, 9.936], [9.594, 9.362, 3.579], [2.362, 5.213, 3.102], [0.125, 1.307, 3.965], [5.18, 1.726, 5.065], [3.681, 9.285, 1.25], [2.071, 6.781, 8.444], [7.283, 0.507, 7.736], [0.716, 9.282, 7.794], [7.596, 7.772, 4.477], [9.922, 10.548, 5.82]], "Ta": [[5.332, 9.219, 2.37], [8.08, 9.438, 4.974], [0.578, 2.321, 8.214], [10.2, 8.589, 1.876], [8.651, 4.173, 10.157], [4.024, 6.699, 7.223], [1.273, 6.568, 4.027], [0.707, 10.234, 4.432]], "Ti": [[0.804, 5.645, 9.241], [7.502, 8.818, 10.185], [1.094, 7.623, 7.015], [3.967, 6.343, 2.864], [6.66, 1.067, 9.343], [4.331, 9.5, 5.68], [1.628, 2.88, 0.237], [6.649, 1.235, 6.157], [9.659, 10.002, 7.795], [2.448, 3.142, 3.048], [4.661, 1.41, 3.229], [7.336, 0.779, 1.886], [4.134, 3.049, 8.434], [1.471, 4.279, 6.052], [8.424, 6.845, 7.67], [9.456, 1.962, 5.292], [3.774, 4.967, 0.375], [6.844, 4.307, 1.912], [9.845, 2.557, 2.503], [4.762, 3.702, 5.379], [6.512, 6.186, 4.574], [1.998, 10.032, 0.771], [7.12, 4.178, 6.937], [2.617, 10.139, 7.837], [4.559, 8.72, 10.122]]}}, "structure_relaxed_by_dft": {"cubic_cell_side_angstrom": 10.72, "positions_angstrom": {"O": [[2.952, 9.751, 9.628], [6.886, 2.562, 2.274], [2.97, 8.514, 6.868], [8.968, 3.777, 1.347], [7.745, 2.623, 9.624], [9.189, 0.988, 1.95], [7.612, 6.047, 6.253], [5.095, 7.704, 6.026], [4.467, 4.51, 9.483], [5.116, 4.868, 1.798], [1.86, 3.193, 4.708], [3.614, 6.668, 1.043], [2.403, 2.721, 9.203], [2.865, 7.584, 3.689], [10.366, 6.781, 7.686], [7.207, 5.063, 0.166], [5.322, 0.56, 1.985], [1.891, 4.938, 10.564], [4.418, 9.989, 3.949], [9.187, 3.232, 4.065], [4.998, 1.743, 9.418], [3.198, 3.293, 1.121], [7.102, 9.895, 2.975], [8.121, 2.686, 6.517], [2.719, 1.274, 2.911], [4.27, 10.614, 7.165], [0.098, 2.796, 6.416], [3.33, 3.609, 6.716], [7.941, 0.876, 4.814], [0.944, 4.386, 7.926], [0.69, 8.139, 5.177], [9.937, 1.081, 8.301], [7.392, 5.562, 3.16], [2.27, 10.392, 5.349], [5.745, 2.865, 7.206], [5.261, 5.298, 7.11], [0.082, 7.002, 2.556], [8.622, 8.686, 6.765], [2.381, 6.127, 6.066], [4.55, 7.383, 8.935], [0.297, 5.31, 5.044], [1.13, 9.803, 2.586], [9.963, 5.735, 10.126], [5.999, 8.385, 0.713], [8.988, 9.536, 9.33], [0.8, 3.126, 1.954], [0.652, 8.942, 0.342], [7.511, 7.422, 9.062], [1.544, 1.008, 0.338], [5.447, 7.508, 3.22], [8.643, 8.453, 0.995], [6.344, 10.006, 5.698], [7.321, 0.222, 0.225], [1.782, 1.008, 7.634], [4.249, 3.142, 3.58], [6.557, 4.167, 5.14], [4.674, 5.47, 4.487], [5.879, 9.708, 9.376], [8.309, 4.915, 8.281], [10.612, 3.098, 9.94], [9.622, 9.388, 3.607], [2.341, 5.214, 3.091], [0.086, 1.33, 3.98], [5.146, 1.667, 5.163], [3.748, 9.385, 1.232], [2.097, 6.785, 8.445], [7.289, 0.535, 7.774], [0.713, 9.301, 7.798], [7.57, 7.802, 4.528], [9.953, 10.588, 5.843]], "Ta": [[5.391, 9.209, 2.381], [8.109, 9.465, 4.996], [0.596, 2.347, 8.221], [10.24, 8.656, 1.879], [8.725, 4.224, 10.172], [4.034, 6.686, 7.254], [1.251, 6.592, 4.015], [0.694, 10.298, 4.453]], "Ti": [[0.85, 5.662, 9.264], [7.533, 8.844, 10.203], [1.118, 7.651, 7.004], [3.96, 6.327, 2.892], [6.702, 1.122, 9.405], [4.405, 9.465, 5.759], [1.625, 2.885, 0.229], [6.672, 1.246, 6.206], [9.704, 10.056, 7.805], [2.425, 3.142, 3.038], [4.423, 1.214, 3.424], [7.353, 0.832, 1.941], [4.15, 3.069, 8.468], [1.476, 4.31, 6.062], [8.485, 6.843, 7.662], [9.475, 1.984, 5.307], [3.794, 4.968, 0.397], [6.911, 4.389, 1.874], [9.834, 2.583, 2.5], [4.766, 3.676, 5.366], [6.525, 6.201, 4.59], [2.025, 10.079, 0.771], [7.126, 4.209, 6.956], [2.617, 10.171, 7.848], [4.578, 8.765, 10.135]]}}, "run_times": ["melt and quench on the learned potential PET-MAD-S 1.6 (with VASP's single points, to correct its pressure), 6 runs (96 to 103 atoms): 4,064 to 11,434 s each on 4 vCPUs (AMD EPYC, Intel Xeon).", "r²SCAN+rVV10 relaxation in VASP, 6 runs (96 to 103 atoms): 634 to 6,571 s each on 16 vCPUs (AMD EPYC, Intel Xeon).", "r²SCAN response to a field in VASP, 4 runs (96 to 103 atoms): 1,171 to 1,862 s each on 16 vCPUs (AMD EPYC, Intel Xeon).", "r²SCAN+rVV10 force constants in VASP, 4 runs (96 to 103 atoms): 733 to 1,206 s each on 16 vCPUs (AMD EPYC, Intel Xeon).", "r²SCAN+rVV10 elastic constants in VASP, 6 runs (96 to 103 atoms): 985 to 3,272 s each on 16 vCPUs (AMD EPYC).", "HSE06 levels in VASP, 4 runs (96 to 103 atoms): 158 to 501 s each on 16 vCPUs (AMD EPYC, Intel Xeon).", "r²SCAN optical spectrum in VASP, 4 runs (96 to 103 atoms): 568 to 1,203 s each on 16 vCPUs (AMD EPYC)."]}